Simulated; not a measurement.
{"formula": "Sr5InAl8", "space_group": "R-3m", "property": "relaxed structure and formation energy", "method": {"name": "r²SCAN", "program": "dft", "known_error": "On alloys and other crystals with few anions or none in our tests, it missed measured formation enthalpies by 0.05 eV per atom and volumes by 1.5% on average. Its competing phases and elements may have used one too. Put on one zero, their energies agreed within 0.13 meV per atom in nine of ten, but about one magnetic run in fifty ended in another state."}, "notes": ["A learned potential took the relaxation's first steps, and DFT finished it. No distortion of lower symmetry was looked for, except any that an order of spins or orbitals brings, so the crystal may be unstable against one.", "The hull is built from a list of measured and predicted phases of these elements, in the same method. Most of those were relaxed by a learned potential and then loosely by DFT, which in a few left the potential's cell as it was.", "The states at the Fermi level are averaged over about 0.1 eV.", "A label such as Sr1 counts that element's sites, in the structure's order.", "The formation energy is relative to fcc Sr (ferromagnetic in r²SCAN, unlike the real metal; the moments lower that metal by about 8 meV per Sr atom), tetragonal In and fcc Al.", "Our list of phases has no other structure of this formula, so none was compared."], "structure": {"cell": {"a": 5.893, "c": 35.962}, "sites": [["Sr", "3a", 0, 0, 0], ["Sr", "6c", 0, 0, 0.1838], ["Sr", "6c", 0, 0, 0.2835], ["In", "3b", 0, 0, 0.5], ["Al", "6c", 0, 0, 0.3759], ["Al", "18h", 0.1596, 0.8404, 0.0991]], "relaxed_in": "r²SCAN", "before_relaxation": {"source": "a calculated one, made by putting other elements into a structure from the Materials Project or the Crystallography Open Database and relaxing it with the learned potential PET-OMat", "space_group": "R-3m", "cell": {"a": 5.951, "c": 35.73}, "sites": [["Sr", "3a", 0, 0, 0], ["Sr", "6c", 0, 0, 0.1838], ["Sr", "6c", 0, 0, 0.2827], ["In", "3b", 0, 0, 0.5], ["Al", "6c", 0, 0, 0.3756], ["Al", "18h", 0.1584, 0.8416, 0.0985]]}}, "values": {"formation_energy_eV_per_atom": -0.315, "energy_above_hull_meV_per_atom": 23, "cohesive_energy_eV_per_atom": 3.18, "band_gap_eV": 0.0, "states_at_fermi_level_per_eV_per_atom": 0.49, "unenhanced_sommerfeld_coefficient_mJ_per_K2_per_mol_of_atoms": 1.16, "density_g_per_cm3": 3.54, "volume_Å3_per_atom": 25.75, "magnetic_order": "none", "dimensions_of_bonding": 3, "is_polar": false, "nearest_neighbours_Å": {"Al–Al": 2.7, "In–Al": 3.01, "Sr–Al": 3.32}, "neighbours": {"Sr1": "12 Al (6 at 3.73 and 6 at 3.92 Å) and 6 Sr at 3.85 Å", "Sr2": "9 Al at 3.46 Å, 3 In at 3.46 Å and 4 Sr (1 at 3.59 and 3 at 3.62 Å)", "Sr3": "10 Al (1 at 3.32, 3 at 3.41 and 6 at 3.44 Å) and 4 Sr (1 at 3.59 and 3 at 3.85 Å)", "In": "6 Al at 3.01 Å and 6 Sr at 3.46 Å [icosahedron]", "Al1": "3 Al at 2.70 Å and 7 Sr (1 at 3.32, 3 at 3.41 and 3 at 3.73 Å)", "Al2": "5 Al (1 at 2.70, 2 at 2.82 and 2 at 3.07 Å), 1 In at 3.01 Å and 6 Sr (2 at 3.44, 3 at 3.46 and 1 at 3.92 Å) [icosahedron]"}, "lowest_mixture_of_other_formulas": [{"formula": "SrAl2", "space_group": "Imma", "share_of_atoms": 0.857, "formation_energy_eV_per_atom": -0.3, "structure_is_from": "the Materials Project"}, {"formula": "SrIn", "space_group": "Fdd2", "share_of_atoms": 0.143, "formation_energy_eV_per_atom": -0.564, "structure_is_from": "the Materials Project"}], "energy_above_that_mixture_meV_per_atom": 23}, "notes_on_the_results": {"notes": ["No lower state came from starting with parallel or opposed spins."]}, "run_times": {"relaxation_and_ground_state": ["The learned potential PET-MAD, first guess at the structure, which DFT may not use (14 atoms): 11 s on 4 vCPUs (AMD EPYC).", "r²SCAN single point, 10 runs (14 atoms): from 7 s (100 k-points, light settings) to 23 s (100 k-points, spin-polarised, light settings) on 4 vCPUs (AMD EPYC), summing to 2.7 min.", "r²SCAN single point (14 atoms, 338 k-points): 10 s on 16 vCPUs (AMD EPYC).", "r²SCAN relaxation (14 atoms, 128 k-points, 5 steps): 10 s on 16 vCPUs (AMD EPYC).", "r²SCAN single point with band energies (14 atoms, 196 k-points, bands at 94 k-points): 16 s on 16 vCPUs (AMD EPYC).", "Together these used 21 vCPU-minutes."]}}